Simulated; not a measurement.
{"formula": "Ba2SnRuO6", "space_group": "Fm-3m", "property": "band gap", "method": {"name": "HSE06, without phonons or spin–orbit coupling", "program": "dft", "known_error": "In our one test on a magnet of a 4d or 5d metal HSE06's gap was about 2 eV wider than the measured one, and in 44 magnetic insulators of 3d metals it missed by 0.7 eV on average."}, "notes": ["Whether the gap is direct is judged in the zone of the magnetic cell, which is twice as large as the crystal's primitive cell and folds its bands.", "HSE06 with spin–orbit coupling isn't set up here for magnets.", "Spin–orbit coupling, which is left out, may change this gap.", "The remaining notes are on the crystal's structure and ground state.", "Without a U, r²SCAN can turn an insulating oxide or halide with moments into a metal.", "The magnetic orders were compared without spin–orbit coupling, which is strong on Ru, and can change which is lowest.", "r²SCAN can give a metal moments that are too large, or that the real one lacks, and can choose the wrong order."], "caution": "Some of these results are doubtful; see the notes after them.", "structure": {"cell": {"a": 8.164}, "sites": [["Ba", "8c", 0.25, 0.25, 0.25], ["Sn", "4a", 0, 0, 0], ["Ru", "4b", 0.5, 0.5, 0.5], ["O", "24e", 0.2525, 0, 0]], "relaxed_in": "r²SCAN", "starting_structure": "a calculated one from the Alexandria database"}, "values": {"band_gap_eV": 1.09, "gap_type": "direct", "least_direct_gap_eV": 1.09, "band_gap_with_spin_orbit_eV": null}, "ground_state": {"method": "r²SCAN", "program": "dft", "energy_above_hull_meV_per_atom": 61, "band_gap_eV": 0.0, "band_gap_with_spin_orbit_eV": 0.0, "magnetic_order": "antiferromagnetic"}, "notes_on_the_results": {"notes": ["HSE06 can hold up moments and open a false gap in a compound of a 4d or 5d metal that is really a metal, as many ruthenates and molybdates are.", "The structure was relaxed as a metal's, since r²SCAN leaves it no gap.", "The remaining notes are on the crystal's structure and ground state.", "In its magnetic order, a distortion strains the crystal by up to 1.2% and shifts atoms by up to 0.04 Å, which is averaged out in the structure that is given."]}, "run_times": {"this_property": ["HSE06 single point with band energies (20 atoms, 64 k-points, bands at 6 k-points, spin-polarised): 43 s on 16 vCPUs (AMD EPYC)."]}}